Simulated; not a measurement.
{"formula": "MgMoO4", "space_group": "C2/m", "property": "a calculation that gave no result", "of": {"calculation": "a search for hops corrected by DFT", "settings": {"ion": "O", "by": "vacancy", "directions": 1}}, "method": {"name": "a search for hops corrected by DFT, for the crystal as relaxed in r²SCAN", "program": "UPET 0.3.1, and the DFT code"}, "notes": ["The remaining notes are on the crystal's structure and ground state.", "In a wide-gap oxide of Ti, V, Nb, Ta, Mo or W, the gap in r²SCAN is typically 0 to 15% below the measured edge of absorption, by our tests."], "structure": {"cell": {"a": 10.289, "b": 9.276, "c": 7.042, "beta": 107.12}, "sites": [["Mg", "4g", 0, 0.1793, 0], ["Mg", "4i", 0.201, 0, 0.3579], ["Mo", "4h", 0, 0.2496, 0.5], ["Mo", "4i", 0.2697, 0, 0.905], ["O", "4i", 0.1407, 0, 0.0392], ["O", "4i", 0.1995, 0, 0.6453], ["O", "8j", 0.0417, 0.1527, 0.3037], ["O", "8j", 0.1343, 0.3441, 0.0282], ["O", "8j", 0.1419, 0.3555, 0.6084]], "relaxed_in": "r²SCAN", "starting_structure": "a measured one from the Crystallography Open Database"}, "ground_state": {"method": "r²SCAN", "program": "dft", "energy_above_hull_meV_per_atom": 0, "magnetic_order": "none"}, "notes_on_the_results": {"notes": ["No barrier is given for O by vacancies, since DFT didn't settle the saddle in 10 steps from the learned potential's structure. The search ran in the learned potential PET-MAD, in a supercell of 48 atoms that repeats every 8.7 Å, with the crystal's lattice held. The vacancy is made by removing O²⁻, against a uniform background charge. As the potential relaxes it in this supercell, without DFT, the vacancy is lowest at O5 (1 atom of Mo has moved 1.1 Å). It is 0.11 eV higher at O4 (1 atom of Mo has moved 1.2 Å), 0.85 eV higher at O2, 0.88 eV higher at O3 and 1.42 eV higher at O1. In r²SCAN, O5 is the lowest, and O4 is 0.26 eV higher. Energies are counted from the vacancy's lowest form, and the potential's values, in the same supercell, are in brackets. Those come from structures that the potential relaxed and DFT didn't. The vacancy's hops calculated in r²SCAN are one from O5 to O4, of 2.98 Å along c, with its saddle at 0.90 eV (1.09); one from O4 to O4, of 2.67 Å in the ac plane, at 1.09 eV (1.19); one from O5 to O5, of 2.87 Å in the ac plane, at 1.64 eV (1.04). DFT's steps broke off before they had settled the saddle at 1.09 eV, the saddle at 1.64 eV and the saddle at 0.90 eV, so each of those energies is only the last step's, and is no result. The potential's own energies, on structures that it relaxed and DFT didn't, give 1.19 eV in this supercell. DFT has no energy for the saddle that limits the path, and each figure that it has comes from a run that broke down, so it is no result. The potential's own figures are also in doubt, since the vacancy's forms shift against each other by 0.69 eV between supercells of 48 and 288 atoms. Within one search, any second potential only recalculates the energies, with no atom moved, and its figures aren't given here."]}, "run_times": {"this_calculation": ["The learned potential PET-MAD, relaxations and nudged elastic bands for a vacancy's hops (47 atoms, at least 8 paths, minima and saddles relaxed again with 287 atoms): 27 min on 16 vCPUs (AMD EPYC).", "The learned potential PET-MAD, finite-difference Hessian to precondition DFT's steps, 5 runs (47 atoms): 29 to 50 s each on 4 vCPUs, summing to 3.8 min.", "r²SCAN single point, 45 runs (47 atoms, 1 k-point, charged cell): 6 to 26 s each on 4 vCPUs, summing to 13 min.", "Together these used 8.2 vCPU-hours."]}}